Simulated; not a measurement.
{"formula": "Cs2LiScCl6", "space_group": "R-3m", "property": "point defect", "of": {"defect": "Cl vacancy", "site": ["Cl", "18h", 0.1588, 0.8412, 0.4583]}, "method": {"name": "r²SCAN+rVV10 supercell at one k-point, searched from several starting structures in PBEsol, corrected for its size, and set against HSE06's band edges", "program": "VASP 6.6.1, with our DFT code for the band edges and the permittivity, and pydefect 0.10.1 for the correction", "known_error": "Seven anion vacancies' levels were 0.6 eV from measured ones on average; formation energies were 0.5 eV off for Schottky and Frenkel pairs, nearly all in halides, and a like calculation of neutral oxygen vacancies was 0.8 eV off."}, "notes": ["Charges from +1 to −1 were calculated, in a supercell of 60 atoms whose images lie 12.5 Å apart. There, at one mean-value k-point, away from Γ, VASP relaxed seven defect structures with PBEsol, and then, with r²SCAN+rVV10, the best at each charge that the defect held. A relaxation stops, often at its first step in the second functional, once it is predicted to gain under 4 meV more in the first or 8 meV in the second, and that gain is counted. One that runs out of steps may have up to 50 meV left. The size correction (after Kumagai and Oba) uses a static permittivity of 7.4 to 8.5 by axis. Of two sites it is on the one that is lowest at a charge of +1, by 0.02 eV in PBEsol. Its other charges were started only there, and on another site its levels may differ.", "The remaining notes are on the crystal's structure and ground state.", "The gap of a halide in r²SCAN+rVV10 is typically 25 to 35% too narrow, by our tests."], "caution": "Some of these results are doubtful; see the notes after them.", "structure": {"cell": {"a": 7.224, "c": 35.647}, "sites": [["Cs", "6c", 0, 0, 0.1261], ["Cs", "6c", 0, 0, 0.2893], ["Li", "6c", 0, 0, 0.4109], ["Sc", "3a", 0, 0, 0], ["Sc", "3b", 0, 0, 0.5], ["Cl", "18h", 0.1588, 0.8412, 0.4583], ["Cl", "18h", 0.1627, 0.8373, 0.0401]], "relaxed_in": "r²SCAN+rVV10", "starting_structure": "a measured one from the Crystallography Open Database"}, "values": {"host_band_gap_eV": 5.41, "stable_charges": [1, 0], "transition_levels": [{"charges": "+1/0", "above_valence_band_eV": 4.58, "below_conduction_band_eV": 0.84}], "formation_energy_with_fermi_level_at_valence_band_top_eV": {"+1": -3.65, "0": 0.93}, "formation_energy_with_fermi_level_in_mid_gap_eV": -0.94, "growth_for_these_energies": {"favours_the_defect": "most", "chemical_potentials_from_elements_at_0_K_eV": {"Cl": -3.69}, "in_equilibrium_with": ["elemental Sc", "solid CsCl from the Materials Project", "solid Cs₃Li₂Cl₅ from the Materials Project"]}, "opposite_growth": {"chemical_potentials_from_elements_at_0_K_eV": {"Cl": -1.2}, "in_equilibrium_with": ["Cl₂ gas at 1000 K and 1 bar"], "adds_to_formation_energy_eV": 2.49}, "unpaired_electrons": {"+1": 0, "0": 1}, "capture_of_a_carrier": {"charge_before": 0, "captures": "hole", "zero_phonon_line_eV": 4.58, "relaxation_energy_eV": 1.02, "mean_phonon_energy_meV": 32, "huang_rhys_factor": 32.0, "classical_barrier_to_nonradiative_capture_eV": 3.11, "emission_peak_if_radiative_eV": 3.56, "emission_width_at_300_K_eV": 0.57}}, "ground_state": {"method": "r²SCAN+rVV10", "program": "our DFT code", "energy_above_hull_meV_per_atom": 0, "magnetic_order": "none"}, "notes_on_the_results": {"notes": ["Aligned by the mean electrostatic potential, HSE06's valence-band top lies 0.57 eV below r²SCAN+rVV10's, and its conduction-band bottom 0.54 eV above r²SCAN+rVV10's, whose gap is 4.31 eV with the supercell's settings. Unless it is said below, a deep level stays put while those edges move, so its depth changes by that edge's shift.", "No negative state was found to be stable in the gap (though the crossing (0/−1) lies only 0.08 eV inside the conduction band).", "At a charge of +1, its nearest Sc (at first 2.48 Å away) moves about 0.25 Å outwards, and its nearest Li (at first 2.61 Å away) moves about 0.25 Å outwards. At a charge of 0, with one unpaired electron and 80% of the atoms' spin on one Sc, its nearest Sc (at first 2.48 Å away) moves by under 0.05 Å on average, and its nearest Li (at first 2.61 Å away) moves about 0.1 Å outwards.", "At a charge of 0 the defect can capture a hole from the valence-band top, which frees 4.58 eV. The atoms then move, by 4.4 amu^½ Å in mass-weighted distance, and give 1.02 eV to phonons, so the emission peaks at 3.56 eV. Of that relaxation, 0.34 eV is the correction for the cell's size, mostly for the ions' polarisation beyond it. The motion and its forces are only those within the cell. By the forces that set off that motion, the phonons' mean energy is 32 meV, and so the Huang–Rhys factor is 32. That makes the band 0.42 eV wide at half its height in the cold, and 0.57 eV at 300 K. The two states' parabolas cross 3.1 eV up, which is the classical barrier to capture without light. Any error in HSE06's gap passes into these energies. Stiff modes rule the phonons' mean energy, so the Huang–Rhys factor is a lower bound. The hole is taken from its band's edge, though by this method it first traps itself in this crystal, by 0.81 eV, which would lower the zero-phonon line by as much. In our tests in GaN, this method's emission peaks were 0.15 to 0.9 eV too low.", "These numbers aren't settled, and are only for information. With the Fermi level at the valence-band top, the formation energy came out at 6.42 eV at a charge of −1.", "Cl₂ is taken as no richer than at 1000 K and 1 bar, and all else is at 0 K. With the Fermi level less than 3.65 eV above the valence-band top its energy is below zero, so it would form until it had pushed the Fermi level back.", "HSE06 often makes so wide a gap too narrow, by a few tenths of an eV or, in the widest, by over 2 eV, so levels may lie further from one edge or both than is given, and one just inside the true gap may be missed. The edges' error also passes into the formation energies of charged states, and of those with a shallow or localised carrier."]}, "run_times": {"this_property": ["Our DFT code, r²SCAN single point, 2 runs (20 atoms): 8 s (25 k-points) and 22 s (108 k-points) on 4 vCPUs (AMD EPYC).", "Our DFT code, r²SCAN single point with band energies (20 atoms, 25 k-points, bands at 26 k-points): 11 s on 16 vCPUs (AMD EPYC).", "Our DFT code, r²SCAN single point with band energies (20 atoms, 25 k-points, bands at 3 k-points): 10 s on 4 vCPUs (AMD EPYC).", "Our DFT code, HSE06 single point (20 atoms, 16 k-points): 31 s on 16 vCPUs (AMD EPYC).", "Our DFT code, r²SCAN single point with band energies (20 atoms, 32 k-points, bands at 4 k-points): 24 s on 4 vCPUs (Intel Xeon).", "Our DFT code, r²SCAN DFPT Γ-point phonons, permittivity and Born charges with their ground state (20 atoms, 25 k-points, further k-points of its own for the field's response): 31 s on 16 vCPUs (AMD EPYC).", "pydefect, finite-size charge corrections, 8 runs: 1 to 3 s each on 4 vCPUs (AMD EPYC), summing to 18 s.", "Its runs, timed or not, include those on the perfect crystal, and any on an element, but not those behind its hull of competing phases."]}}